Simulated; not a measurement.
{"title": "A matched pair for the selective deposition of HfO₂: Hf(OtBu)₄, with no inhibitor, on Cu(111) and on ZrO₂", "precursor": "Hf(OtBu)₄ [tetrakis(tert-butoxo)hafnium]", "series": ["Selective deposition: each precursor, with no inhibitor, on two surfaces. The first is bare Cu(111), and the second is hydroxylated monoclinic ZrO₂(-111), with 4.5 bridging OH per nm²", "Selective deposition: Hf(OtBu)₄ [tetrakis(tert-butoxo)hafnium], with no inhibitor, on two surfaces. The first is bare Cu(111), and the second is each member in turn"], "method": "Plane-wave PAW DFT, on periodic slabs. Learned potentials quenched any glass and proposed the poses and paths, and r²SCAN+rVV10 refined the lowest, so it gives the structures, bond lengths and charges. The other functionals' energies are single points on those structures, with hybrids only where the slab has a gap. A lower pose or path may exist, and only a few sorts of first reaction were searched.", "known_errors": "Such calculations failed our test of whether they predict a measured selectivity. A kinetic rule, which we fixed beforehand, turned their energies into a call of growth on one surface, on the other, or with no selectivity. It was right for 22 of 50 published cases (44%), where always saying “no selectivity” is right for 25. Of the 25 selective cases it got 6 and had 3 backwards, and it called 9 of the other 25 selective. Where all the functionals agreed it was right for 19 of 38. On 24 further cases it got 11, as does that same guess. This tests the slabs, the energies and that rule together, and says nothing of any one energy's accuracy. The simpler comparisons of rates that are given here weren't tested themselves, and neither they nor the methods' agreement should be read as a forecast of whether or where a film grows. Each surface is one small, ideal patch, which is taken to stay as it is. A rate is that of the most reactive site that was found, however scarce, so a face with few such sites can seem as reactive as one with many. Steps, grain boundaries, dirt, later reactions, the precursor's decomposition in the gas and the growth of nuclei are left out, so a ratio of first steps' rates isn't a film's selectivity. This method's transition states missed our check against measurements: r²SCAN+rVV10 put 18 of 19, mostly of small molecules on silicon and metals, lower against the gas than experiments do, and was off by 0.38 eV on average (76% of their mean size, or 3.7 decades in a rate at 250 °C), and rev-vdW-DF2 by 0.30 eV (59%). A second check judged r²SCAN+rVV10's mean errors by pass marks that we fixed beforehand. Its measurements are mostly of small molecules, and its desorptions mostly of weakly bound ones, near 200 K. The 55 free-energy barriers to desorption from metals were 22% off, mostly too high, which passes, but is no better than guessing one value for all (rev-vdW-DF2 was 30% off, mostly too low, and misses). Without Au and Ag r²SCAN+rVV10's error is 32%, which would miss. The 31 on bare oxides and graphite were 18% off, which passes (rev-vdW-DF2 was 29% off, and misses). The 20 prefactors of desorption were 1.5 decades off, mostly too high, which only just passes, but is no better than guessing one value for all. The 16 free-energy barriers to a first reaction on metals were 26% off, mostly too low, which misses (rev-vdW-DF2 was 26% off, mostly too low, and misses). The 14 free-energy barriers to a layer's decomposition on metals were 51% off, mostly too high, which misses, and is no better than guessing one value for all (rev-vdW-DF2 was 50% off, and misses). The worst was four times too high, in a perfect layer that left its fragments no free site, and 3 more layers gave no value. The 10 chances that a precursor reacts at a collision were 4.2 decades off, too high in 8, which misses, and is no better than guessing one value for all (rev-vdW-DF2 was 4.0 decades off, too high in 8, and misses). About half of those references are our estimates from the dose that saturates a face, whereas the calculation is for its best site. The 12 chances that H₂ or CH₄ reacts at a collision with a metal were 1.6 decades off, too high in 12, which passes (rev-vdW-DF2 was 1.0 decades off, too high in 10, and passes). The 43 full layers' densities were 27% off, which misses. On metals the outcome was right for 42 of 43 molecules that react on heating, and 18 of 27 that leave whole, which misses. Another 5 of its slowest cases hadn't ended. No rate was checked for a precursor of Mo, Ru or Hf, on a native oxide, or for any precursor on a layer.", "definitions": "Energies are electronic ones, in eV, with no zero-point term. A binding energy, a top and a reaction energy count from the surface and the molecule apart, and are negative where they lie lower. A reaction's top is its highest saddle, or what stands in for one, and its products may lie higher still. Its barrier is that top above the whole molecule's bound state, as it's given. No barrier was searched between that state and the gas or a path's start, so the desorption barrier is taken as the binding's size. A reaction's values are those of the site where its path was followed, and its product may lie lower at another. A table of the fastest reaction's rates takes each method's own fastest at each temperature. A star marks what is bound to the surface, and ·H a molecule or ligand that has taken up a hydrogen.", "rates": {"about": "Rates are by transition-state theory, from each named method's energies on r²SCAN+rVV10's structures, with a value for each temperature. The spread is the range of the methods' logarithms. rev-vdW-DF2 and optB88-vdW are close kin, so their agreement shows little. Gases are ideal, with their translation, rigid rotation, symmetry number and spin. Calculated vibrations are r²SCAN+rVV10's harmonic ones, of the whole molecule and of the surface's light atoms that it engages. A small imaginary one counts as real, and any under 50 cm⁻¹ is raised to that. Estimated vibrations come from a rule of ours, which turns a gas's rigid motions into soft vibrations and is fitted to calculated ones, so their prefactors are only typical ones. On 919 calculated states, most of them outside that fit, it misses the free energy's thermal part by 12% on average (about 13-fold in a rate at 280 °C), and by far more with bulky ligands, so it's shifted to match a like calculated state where there is one. Every site is taken to cover 0.2 nm², to match the calculated one, to ignore its neighbours and to trap each molecule that strikes it while it's empty. Desorption follows from that by detailed balance. “At once” marks a constant over kT/h, about 10¹³ s⁻¹, where this theory fails and no spread is given. A reaction's rate is how fast an unreacted site is converted for good, if that were its only reaction. A product can fall back until its by-product leaves, or until a further step uses it up, which is assumed to take a second. Only the time that a site spends unreacted is counted, so a rate can exceed that step's. An H atom that splits off an arriving molecule on a metal is assumed not to return. The rate includes the wait for a molecule, so it can't exceed the collisions, and methods that all reach that limit may still differ on the barrier. Tunnelling, other conformers and a weakly bound molecule's free gliding are left out, so the spread isn't the whole error. These are single steps on an ideal face, and not rates of growth.", "celsius": [150, 250, 350], "pressures_Pa": {"precursor": 10}}, "surfaces": {"Cu(111)": {"is": "bare Cu(111)", "work_function_eV": {"r²SCAN+rVV10": 4.94}}, "ZrO₂": {"is": "hydroxylated monoclinic ZrO₂(-111), with 4.5 bridging OH per nm²", "note": "Every OH bridges two Zr, whereas half of those on the like face of HfO₂ are terminal, so the two differ in their sites as well as their cation.", "slab's_band_edges_from_the_vacuum_eV": {"r²SCAN+rVV10": {"highest_filled": -6.52, "lowest_empty": -2.09}, "HSE06-D3(BJ)": {"highest_filled": -7.22, "lowest_empty": -1.67}}}}, "precursor_on_the_clean_surfaces": {"Cu(111)": {"cell": "1.48 nm², 108 atoms before the gas, 3×3 k-points and 540 eV", "whole_molecule": {"held_by": "4 bonds between its Hf and the face's Cu and 2 bonds between its O and the face's Cu", "shortest_distances_Å": {"its Hf to the face's Cu": 2.94, "its O to the face's Cu": 2.05}, "its_most_stretched_bond": "Hf–O, by 10%", "bader_charge_of_the_bound_molecule_e": -0.1, "binding_energy_eV": {"r²SCAN+rVV10": -1.62, "rev-vdW-DF2": -0.87, "optB88-vdW": -1.29, "spread": "0.75 eV (46%)"}, "vibrations": "calculated", "desorption": {"log10_prefactor_per_second_at_250_C": 22.0, "log10_rate_constant_per_second": {"r²SCAN+rVV10": [2.8, 6.5, 8.9], "rev-vdW-DF2": [11.7, "at once", "at once"], "optB88-vdW": [6.7, 9.7, 11.6], "spread": [8.9, null, null]}}}, "fastest_reaction_by_r²SCAN+rVV10_at_250_C": {"equation": "Hf(OtBu)₄ → Hf(OtBu)₃* + OtBu*", "doubts": ["Some of these results are doubtful; see the notes after them."], "sort": "scission of its Hf–OtBu bond", "lengths_at_its_top_Å": {"Hf–O, parting": 3.09}, "bader_charge_of_the_gas's_atoms_at_its_end_e": -0.12, "barrier_eV": {"r²SCAN+rVV10": 0.59, "rev-vdW-DF2": 0.52, "optB88-vdW": 0.53, "spread": "0.07 eV (12%)"}, "top_eV": {"r²SCAN+rVV10": -1.03, "rev-vdW-DF2": -0.35, "optB88-vdW": -0.76, "spread": "0.68 eV (66%)"}, "reaction_energy_eV": {"r²SCAN+rVV10": -1.97, "rev-vdW-DF2": -1.26, "optB88-vdW": -1.66, "spread": "0.71 eV (36%)"}, "vibrations": "calculated", "log10_prefactor_per_second_at_250_C": 13.8, "notes_on_the_results": {"doubts": ["By r²SCAN+rVV10 at 250 °C its product mostly falls back, so its rate rests on the assumed further step, and would be higher if that is quicker, as when its parts move apart on the metal or one of them desorbs.", "On its path the molecule comes near its periodic image, so the values include that contact.", "Its reaction energy is that of a lower form of the product, to which no way was calculated."]}}, "log10_rate_of_the_fastest_reaction_per_site_per_second": {"r²SCAN+rVV10": [4.1, 3.0, 0.1], "rev-vdW-DF2": [-1.0, -3.8, -5.7], "optB88-vdW": [3.6, 0.0, -2.5], "spread": [5.1, 6.8, 5.8]}, "other_reactions": [{"equation": "Hf(OtBu)₄ → C₁₆H₃₅HfO₄* + H*, by C–H scission", "doubts": ["Some of these results are doubtful; see the notes after them."], "r²SCAN+rVV10": {"top_eV": -0.35, "reaction_energy_eV": -1.03}, "notes_on_the_results": {"doubts": ["Its reaction energy is that of a lower form of the product, to which no way was calculated."]}}]}, "ZrO₂": {"cell": "1.33 nm², 126 atoms before the gas, 1×1 k-points and 540 eV", "doubts": ["Some of these results are doubtful; see the notes after them."], "whole_molecule": {"held_by": "2 bonds between its Hf and the face's O, 1 bond between its O and the face's Zr and 1 hydrogen bond between its O and the face's H", "shortest_distances_Å": {"its Hf to the face's O": 2.15, "its O to the face's Zr": 2.2, "its O to the face's H": 1.87}, "its_most_stretched_bond": "Hf–O, by 19%", "bader_charge_of_the_bound_molecule_e": -0.03, "binding_energy_eV": {"r²SCAN+rVV10": -2.63, "rev-vdW-DF2": -1.98, "optB88-vdW": -2.65, "HSE06-D3(BJ)": -2.89, "ωB97M-V": -2.95, "spread": "0.97 eV (37%)"}, "vibrations": "calculated", "desorption": {"log10_prefactor_per_second_at_250_C": 24.6, "log10_rate_constant_per_second": {"r²SCAN+rVV10": [-5.6, 0.2, 4.1], "rev-vdW-DF2": [2.1, 6.4, 9.3], "optB88-vdW": [-5.8, 0.0, 3.9], "HSE06-D3(BJ)": [-8.7, -2.3, 2.0], "ωB97M-V": [-9.4, -2.9, 1.5], "spread": [11.5, 9.3, 7.8]}}}, "fastest_reaction_by_r²SCAN+rVV10_at_250_C": {"equation": "O–H* + Hf(OtBu)₄ → O–Hf(OtBu)₃* + tBuOH", "sort": "exchange of its OtBu with the face's O–H", "lengths_at_its_top_Å": {"O–H, parting": 1.32, "H–O, forming": 1.11, "Hf–O, forming": 2.23}, "barrier_eV": {"r²SCAN+rVV10": 0.49, "rev-vdW-DF2": 0.38, "optB88-vdW": 0.42, "HSE06-D3(BJ)": 0.52, "ωB97M-V": 0.65, "spread": "0.27 eV (55%)"}, "top_eV": {"r²SCAN+rVV10": -2.14, "rev-vdW-DF2": -1.6, "optB88-vdW": -2.23, "HSE06-D3(BJ)": -2.36, "ωB97M-V": -2.3, "spread": "0.76 eV (36%)"}, "reaction_energy_with_the_by_product_in_the_gas_eV": {"r²SCAN+rVV10": -1.58, "rev-vdW-DF2": -1.16, "optB88-vdW": -1.57, "HSE06-D3(BJ)": -1.86, "ωB97M-V": -1.73, "spread": "0.70 eV (44%)"}, "the_same_with_the_product_settled_to_a_lower_form_which_the_rates_do_not_use_eV": {"r²SCAN+rVV10": -2.42, "rev-vdW-DF2": -1.93, "optB88-vdW": -2.32, "HSE06-D3(BJ)": -2.73, "ωB97M-V": -2.6, "spread": "0.80 eV (33%)"}, "vibrations": "calculated", "log10_prefactor_per_second_at_250_C": 13.5}, "log10_rate_of_the_fastest_reaction_per_site_per_second": {"r²SCAN+rVV10": [4.1, 4.0, 4.0], "rev-vdW-DF2": [4.1, 4.0, 4.0], "optB88-vdW": [4.1, 4.0, 4.0], "HSE06-D3(BJ)": [4.1, 4.0, 4.0], "ωB97M-V": [4.1, 4.0, 4.0], "spread": [0.0, 0.0, 0.0]}, "other_reactions": [{"equation": "Hf(OtBu)₄ → Hf(OtBu)₃* + OtBu*", "doubts": ["Some of these results are doubtful; see the notes after them."], "r²SCAN+rVV10": {"top_eV": -1.59, "reaction_energy_eV": -1.94}, "notes_on_the_results": {"doubts": ["At 250 °C its product mostly falls back.", "Another proposed path, which might be lower, came to nothing in DFT.", "Its saddle is very loose, or another motion's.", "On its path the molecule comes near its periodic image, so the values include that contact."]}}], "notes_on_the_results": {"doubts": ["The face has rearranged under the bound molecule, in that 1 of its Zr–O bonds parted. The binding includes that, and no barrier to it was searched for."]}}}, "comparison": {"about": "These are calculated steps on ideal slabs, and no forecast of whether or where a film grows, even where the methods agree. A rule that we built on such steps called 22 of 50 published cases of selective deposition rightly (44%), where always saying “no selectivity” gets 25. What follows comes from the same states as the rates above. The precursor's uptake is how often an empty site gains it for at least a second. Where the bound molecule stays that long, every collision is assumed to count, less any that a calculated saddle before that state turns back. Otherwise it's the collisions times the chance of its likeliest reaction that leaves its central atom there. It has a range where a product can fall back or carry that atom off, or where the whole molecule, if it ignored its neighbours, would fill most sites but leaves within a second, as the further step that uses that state up takes a second or no time. Where r²SCAN+rVV10 has a by-product leave within that second, its calculated exit is the further step, and gives no range.", "log10_of_the_precursor's_uptake_on_Cu(111)_over_that_on_ZrO₂": {"r²SCAN+rVV10": [0.0, -1.0, "-3.9 to -0.2"], "rev-vdW-DF2": [-5.1, "-7.8 to -4.9", "-9.7 to -5.4"], "optB88-vdW": [-0.5, "-4.0 to -1.0", "-6.5 to -2.1"], "spread": [5.1, 6.8, 5.8]}, "at_250_C": "By r²SCAN+rVV10, on Cu(111) the precursor is taken up by reacting (Hf(OtBu)₄ → Hf(OtBu)₃* + OtBu*), at about 10^3 s⁻¹. On ZrO₂ the precursor is taken up by reacting (O–H* + Hf(OtBu)₄ → O–Hf(OtBu)₃* + tBuOH), at about 10^4 s⁻¹. Its calculated uptake is at least tenfold faster on ZrO₂ by all 3 methods. It's over 1 s⁻¹ on both by r²SCAN+rVV10 and optB88-vdW."}, "run_times": {"about": "Measured hours of all the calculations that this pair draws on, most of which other records share. A card is a GPU.", "programs": ["dft", "dft", "PET-MAD-S 1.6.0", "dft-python", "simple-dftd3 1.7"], "r²SCAN+rVV10": {"core_hours": 2516.34}, "rev-vdW-DF2": {"core_hours": 99.91}, "optB88-vdW": {"core_hours": 133.84}, "HSE06-D3(BJ)": {"core_hours": 2.31, "card_hours": 0.08}, "ωB97M-V": {"core_hours": 12.22, "card_hours": 0.19}, "searches, and other runs": {"core_hours": 386.12, "card_hours": 0.15}}}